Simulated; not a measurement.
{"fragment": "SiF2I", "formula": "SiF2I", "face": "MnP-type RhSi(011)", "about": "Part of a network of reactions for the thermal atomic layer deposition of RhSi on itself. The slab was cut from the crystal at rev-vdW-DF2's lattice (a = 5.570, b = 3.107, c = 6.393 Å), and is 7.0 Å thick, with its lowest 50% of atoms held and Si outermost. In rev-vdW-DF2 it had the lowest surface energy of 38 endings of 9 low-index faces that aren't polar, each in its smallest cell, at chemical potentials midway between those of the film's equilibria with its two neighbouring solids. In rev-vdW-DF2's tests of this slab with Cl, CO and an adatom, a finer k-mesh than the energies' moved an energy of adsorption by up to 0.02 eV (1.2%), and more held layers by 0.05 eV (3.8%), where the percentages are of those energies' mean size. The film is taken to be this form of the crystal, though it may grow in another, or be amorphous.", "method": "Plane-wave PAW DFT. rev-vdW-DF2 made the structures and vibrations, from starts that learned potentials proposed, and r²SCAN+rVV10, optB88-vdW and RPBE are single points on those structures. optB88-vdW is close kin to rev-vdW-DF2, so their agreement shows little, and RPBE has no dispersion, so it binds large fragments too weakly. A star marks what is adsorbed. Each fragment is alone in its cell on a clean face, where a film that grows is crowded and rough. Energies are electronic, with no zero-point energy unless they say so. The slab is Rh48Si48, with its lowest 48 atoms held, in a cell of 1.58 nm² by 22.5 Å, with a dipole correction. Its k-mesh is 2×2 shifted for structures and 2×2 shifted for energies, which are extrapolated from a Gaussian smearing of 0.2 eV. Each energy had a search for lower electronic states. rev-vdW-DF2's also tested for a magnet, and the other methods have spin only where it found one. Free molecules and solids were relaxed in rev-vdW-DF2 too, in cells and meshes of their own, and each method has one cutoff for them and the slab. Atoms count as bonded within 1.22 times the sum of their covalent radii plus 0.1 Å, and hollows of different stacking aren't told apart. Wavenumbers are with the slab held still, so by the reduced mass the stretch of a bond to one of its atoms is too low, by up to about half where that atom is much the lighter.", "search": "The learned potential PET-MAD relaxed 112 starts, which were made by docking it at random sites. It then tried 64 changes to the lowest. Another learned potential relaxed 144 more starts. DFT relaxed 5 of the proposed structures.", "known_errors": ["Against 9 binding energies of H, O and small molecules on Ru, Rh and Ir, derived from measurements, the mean absolute error was 0.33 eV (29% of the mean size) in rev-vdW-DF2, 0.49 (43%) in r²SCAN+rVV10, 0.33 (29%) in optB88-vdW and 0.29 (25%) in RPBE. In rev-vdW-DF2, all of them were too strong. RPBE's error is mostly that of NH₃ and two alkanes, which it binds too weakly or not at all. In rev-vdW-DF2, 7 differences between them of over 0.2 eV (0.61 on average) were 25% off, and 100% had the right sign. So rev-vdW-DF2 missed our pass mark (0.2 eV and 25%, with differences under 50% off and 85% right in sign). Trends between faces are barely tested. No measured case had a halogen, a precursor or a large ligand, or was on Mo or a compound.", "A random 75 early fragments were searched again, about three times as hard and from another seed. In rev-vdW-DF2 that found a state over 0.1 eV lower (3% of a mean formation energy) in 6 of them, by at most 0.8 eV. The larger ones among them had had about 50 to 65 starts on PET-MAD, where later ones have 112."], "first_starts_that_became_something_else_on_PET-MAD": {"SiF2* + I*": 16, "SiFI* + F*": 4, "2 F* + I* + Si*": 1, "SiI* + 2 F*": 1}, "formation_energy_eV": {"reaction": "2 HF(g) + SiH4(g) + HI(g) → SiF2I* + 3.5 H2(g)", "rev-vdW-DF2": -4.56, "r²SCAN+rVV10": -4.86, "optB88-vdW": -4.68, "RPBE": -3.4, "range": "1.46 eV, 33% of their mean size (0.30 eV without RPBE)", "signs": "agree"}, "in_rev-vdW-DF2": {"bonded": "Si to 2 Rh; I to 1 Si", "bonds_to_the_slab_Å": {"Si2–Rh(s)": [2.31, 2.84], "I4–Si(s)": [2.69]}, "own_bonds_Å": {"F1–Si2": 1.62, "Si2–F3": 1.61, "Si2–I4": 2.71}, "bader_charge_e": 0.0, "bader_charges_e": {"F1": -0.86, "Si2": 2.08, "F3": -0.86, "I4": -0.35}, "work_function_eV": {"clean": 4.84, "with_it": 5.0}, "d_band_centre_of_the_bonded_atoms_when_clean_eV": -2.06, "largest_move_of_a_slab_atom_Å": 0.24, "poses_and_their_eV_above_it_on_the_structures_mesh": [["Si to 2 Rh; I to 1 Si", 0.0], ["Si to 1 Rh; I to 1 Si", 0.07], ["Si to 2 Rh; I to 1 Rh", 0.09]], "structure_Å": "F1 0.00 0.00 2.67; Si2 -1.19 0.12 1.57; F3 -2.33 -0.80 2.25; I4 -1.98 2.49 2.62; Rh(s) -0.39 -0.26 -0.56; Rh(s) -2.99 0.73 -0.54; Si(s) -2.76 3.07 0.11"}, "doubts": ["Some of these results are doubtful; see the notes after them."], "notes_on_the_results": {"doubts": ["In DFT 2 of its 5 starts didn't stay whole, and the lowest of those became SiF2* + I*, so this minimum may be a high and short-lived one, whose energy is no guide to how strongly the face binds it."]}, "run_times": ["a search for a fragment's poses with the learned potential PET-MAD (100 atoms): 593 s on 16 vCPUs (AMD EPYC).", "relaxations with a learned potential, and not DFT (100 atoms): 23 s on one shared H100.", "rev-vdW-DF2 relaxation of a slab, 6 runs (96 to 100 atoms): 34 to 630 s each on 16 vCPUs (AMD EPYC, Intel Xeon).", "rev-vdW-DF2 single point on a slab, with a search for lower electronic states, 4 runs (96 to 100 atoms): 20 to 522 s each on 16 vCPUs (AMD EPYC, Intel Xeon).", "r²SCAN+rVV10 single point on a slab, with a search for lower electronic states, 2 runs (96 to 100 atoms): 98 to 163 s each on 16 vCPUs (AMD EPYC).", "optB88-vdW single point on a slab, with a search for lower electronic states, 2 runs (96 to 100 atoms): 34 to 38 s each on 16 vCPUs (AMD EPYC).", "RPBE single point on a slab, with a search for lower electronic states, 2 runs (96 to 100 atoms): 19 to 338 s each on 16 vCPUs (AMD EPYC, Intel Xeon).", "rev-vdW-DF2 force constants of an adsorbate by finite differences in the DFT code (100 atoms): 1,350 s on 16 vCPUs (Intel Xeon)."]}